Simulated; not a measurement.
{"formula": "MgAgAu2", "space_group": "I-4m2", "property": "orbital make-up of the electronic states", "method": {"name": "r²SCAN, with Löwdin's projections of the states", "program": "our DFT code", "known_error": "In our tests on 61 crystals, our DFT code and VASP agreed within 0.05 eV on a centre and 1 point on a share nine times in ten, but another choice of orbitals often changes a share by 10 to 60% of itself, and typically moves a centre by 0.1 eV, or by 0.3 for an early metal's d and 0.7 for a metal's p."}, "notes": ["Our DFT code projects the states on free atoms' orbitals, made orthogonal by Löwdin's method, and our own script averages over energy, so counts and shares are approximate.", "A shell's centre is the mean energy of the middle 80% of its filled states, over all its element's atoms, and its marks are the means around their 10% and 90% points. Its count includes its share of the bonds, so a formally empty shell has one too.", "Energies are from the Fermi level, and states are counted down to −12 eV. A shell may have gaps between its marks, so its centre is a mean and needn't be a level. Weight in a distant band can pull a mark far out, and the centre too.", "Densities of states are of both spins, and are converged to about 5%, except beside narrow peaks and in dips. Those at the Fermi level are averaged over about 0.1 eV, so beside a steep edge they take in its tail.", "These states are calculated without spin–orbit coupling, which would split Au 5d."], "caution": "Some of these results are doubtful; see the notes after them.", "values": {"filled_shells": {"Ag 4d": {"electrons_per_atom": 9.9, "centre_eV": -5.01, "lower_mark_eV": -6.4, "upper_mark_eV": -3.4}, "Au 5d": {"electrons_per_atom": 9.8, "centre_eV": -4.72, "lower_mark_eV": -6.3, "upper_mark_eV": -3.1}}, "states_at_the_fermi_level_per_eV_per_atom": 0.27, "mean_states_per_eV_per_atom_in_ranges_from_the_fermi_level": {"−1.5 to 0 eV": 0.26, "−0.3 to 0 eV": 0.28, "0 to 0.3 eV": 0.27, "0 to 1.5 eV": 0.25}, "shares_at_the_fermi_level_percent": {"Au 5d": 11, "Ag 4d": 4, "the rest": 85}, "states_at_the_fermi_level_per_eV_per_atom_of_its_element": {"Ag 4d": 0.046, "Au 5d": 0.058}}, "structure": {"cell": {"a": 4.074, "c": 8.344}, "sites": [["Mg", "2a", 0, 0, 0], ["Ag", "2c", 0, 0.5, 0.25], ["Au", "2b", 0, 0, 0.5], ["Au", "2d", 0, 0.5, 0.75]], "relaxed_in": "r²SCAN", "starting_structure": "a calculated one from the Alexandria database"}, "ground_state": {"method": "r²SCAN", "program": "our DFT code", "energy_above_hull_meV_per_atom": 7, "magnetic_order": "none"}, "notes_on_the_results": {"notes": ["Within 1.5 eV of the Fermi level the density of states, per eV and atom and averaged over about 0.1 eV, is highest (0.29) at +0.75 eV. Within 1.5 eV of the Fermi level it is lowest (0.18) at the upper end of that range.", "The rest of the states lies in shells that aren't named, such as most elements' outer s, or in no orbital, as between the atoms. At the Fermi level it is so large that the named shells are a poor description. Most metals' empty p shells aren't projected on, so their neighbours' counts and shares take in part of that weight.", "The remaining notes are on the crystal's structure and ground state.", "Another structure of this formula, one from Alexandria in space group Pmmn, lies 6 meV per atom below the crystal."]}, "run_times": {"this_property": ["Our DFT code, r²SCAN single point with density of states (4 atoms, 10×10×10 k-mesh, 18×18×18 k-mesh for the density of states): 63 s on 4 vCPUs (Intel Xeon)."]}}